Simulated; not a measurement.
{"formula": "WMoS4", "space_group": "Amm2", "property": "vacancy", "of": {"defect": "W vacancy", "charge": 0}, "method": {"name": "r²SCAN+rVV10 supercell, relaxed in a fixed cell", "program": "dft", "known_error": "In 25 pure metals the vacancy's energy was 0.3 eV from the measured one on average and up to 1.1 eV off, and five vacancies other than O's in compounds with a gap were 0.2 to 1.1 eV too low; no alloy or metallic compound was checked, and of magnetic compounds only two oxides, whose O vacancies were 0.3 and 0.9 eV too high."}, "notes": ["It is in a supercell of 72 atoms that repeats every 12.2 Å.", "In the compound the chemical potential of W is at most its element's, and wherever it is lower, the vacancy costs less by as much.", "A hybrid might put the form with bonded anions lowest, since a functional without exact exchange favours holes that are spread out. HSE with 34.5% exact exchange and spin–orbit coupling puts the Te–Te pair of CdTe's Cd vacancy 0.52 eV under the tetrahedral form (Kavanagh et al., arXiv:2103.00984).", "Only the neutral defect was calculated, though in a crystal with a gap a charged one may cost less.", "The values leave out spin–orbit coupling.", "The remaining notes are on the crystal's structure and ground state.", "The gap in r²SCAN+rVV10 is typically 20 to 30% too narrow, by our tests."], "caution": "The crystal's structure or ground state is in some doubt; see the notes after the results.", "structure": {"cell": {"a": 3.179, "b": 12.642, "c": 5.488}, "sites": [["W", "2a", 0, 0, 0], ["Mo", "2b", 0.5, 0, 0.4978], ["S", "4d", 0, 0.1233, 0.3319], ["S", "4e", 0.5, 0.1231, 0.8329]], "relaxed_in": "r²SCAN+rVV10", "starting_structure": "a calculated one from the Open Quantum Materials Database"}, "values": {"formation_energy_with_its_atom_put_in_its_element_eV": 7.14, "the_same_with_no_atom_moved_eV": 7.42, "element_as": "bcc W (space group Im-3m)", "change_of_net_moment_muB": 0.0}, "ground_state": {"method": "r²SCAN+rVV10", "program": "dft", "energy_above_hull_meV_per_atom": 3, "magnetic_order": "none"}, "notes_on_the_results": {"notes": ["Relaxing moves the nearest atoms: 6 S by 0.05 Å outwards on average.", "The crystal's gap in r²SCAN+rVV10 is 1.11 eV, and the vacancy leaves 2.0 empty states in it, about 0.6 eV above the valence band, and 4.0 empty states about 0.1 eV above the valence band.", "A learned potential (PET-OMat) gave DFT its first guess. It also pushed the atoms around this vacancy to look for other minima, and the lowest that it reached in that way led DFT to a higher form. Six further starting structures for DFT had a new bond or two between the vacancy's anions. Those gave no clearly lower form. Also relaxed: the same site from a pushed guess, 0.14 eV higher (its largest move is S's 0.67 Å and its shortest new contact is S–S at 2.05 Å); the same site from a starting structure with bonded anions, 0.19 eV higher (its largest move is S's 0.65 Å and its shortest new contact is S–S at 2.06 Å); the same site from a starting structure with bonded anions, 0.86 eV higher (its largest move is S's 0.56 Å and its shortest new contact is S–S at 2.08 Å); the same site from a starting structure with bonded anions, 0.96 eV higher.", "The remaining notes are on the crystal's structure and ground state.", "The crystal's relaxation moved far from the starting structure."]}, "run_times": {"this_property": ["The learned potential PET-OMat, relaxations of a supercell with a vacancy (71 atoms, 1 defect position): 31 s on 16 vCPUs (AMD EPYC).", "r²SCAN+rVV10 relaxation in a fixed cell, 11 runs (8 k-points): from 23 s (71 atoms, 5 steps) to 2.4 min (71 atoms, 13 steps) on 16 vCPUs (AMD EPYC), summing to 12 min.", "r²SCAN+rVV10 single point, 19 runs (71 atoms): from 20 s (8 k-points) to 89 s (8 k-points, spin-polarised) on 16 vCPUs (AMD EPYC), summing to 18 min.", "r²SCAN+rVV10 single point, 2 runs (6 atoms): 7 s (96 k-points) and 8 s (192 k-points) on 4 vCPUs (AMD EPYC).", "Together these used 8.1 vCPU-hours.", "Its runs, timed or not, include those on the perfect crystal, but not any shared ones behind its element's energy."]}}